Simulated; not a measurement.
{"property": "segregation of a dopant, solute or vacancy to a planar fault", "host": "Re", "host_structure": "hcp", "fault": "I2 stacking fault on (0 0 0 1)", "guest": "Bi on a site of Re", "series": ["Guests on sites of Re at the I2 stacking fault on (0 0 0 1) in hcp Re"], "definition": "A segregation energy is that of the cell with the guest at a site, less that with it at the reference, 12.3 Å from the fault's middle. A negative one means that the fault binds the guest.", "method": "r²SCAN, with plane waves and PAW, in a fixed periodic cell of 144 sites, in which the faults lie 27 Å apart and the guest 9.6 Å from its images. The learned potential PET-MAD, which knows no charge, relaxed 15 starts, with the guest or its neighbours pushed off each site. r²SCAN relaxed every atom, from each ideal site, keeping each start's symmetry. The plane waves faded out smoothly about a cutoff of 420 eV, with Gaussian smearing of 0.2 eV, and energies are taken to zero width. It was relaxed on 4×4×1 k-points, and its energy is on 7×7×2. The DFT code's search for lower electronic states ran on each final structure, on the coarser mesh, and included magnetic ones. PBEsol and RPBE repeated the main sites as single points on r²SCAN's structures, at 330 and 330 eV. The structures were scaled by 0.997 for PBEsol and 1.009 for RPBE, which brings the pure host to that functional's own volume. There is no spin–orbit coupling, and no vibration or temperature. Neighbours are listed out to 3.34 Å, or to 1.22 times the nearest one's distance if that is more.", "known_errors": "No segregation energy has been checked directly. The changes that they imply in an intrinsic fault's energy missed their check against four measured alloys of Cu and Ag, with 5 to 10% of solute: all fell, as measured, but the median error was 75% (8 mJ/m²), and the three of Cu fell too far. Wider or longer cells, or denser k-meshes, moved the energies of ten substitutional solutes in nonmagnetic elemental metals by 0.005 eV (5%) on average, and at most by 0.02. Larger cells weren't tried in compounds. A search with three times the starts and no symmetry changed one of 13 cases drawn at random, none of them an interstitial, by over 0.01 eV. That was Ni in TiN, by 0.06, which can leave its site in several directions. A metal's expansion is an estimate, corrected by the finer mesh's stress and a guessed stiffness, and can differ by 0.05 Å from its relaxed structure's.", "doubts": ["Some of these results are doubtful; see the notes after them."], "segregation_energy_on_the_site_nearest_the_fault's_middle_eV": {"r2SCAN": -0.139, "PBEsol": -0.139, "RPBE": -0.187}, "agreement": "The methods agree on the sign. They span 0.048, or 31% of their mean size.", "sites": [{"height_ang": -1.11, "segregation_energy_eV": {"r2SCAN": -0.139, "PBEsol": -0.139, "RPBE": -0.187}, "r2SCAN": {"without_the_guest": {"stacking": "cubic", "neighbours_ang": "3 Re at 2.731, 9 Re at 2.759", "bader_charge_e": -0.03}, "neighbours_ang": "4 Re at 2.883, 5 Re at 2.888, 3 Re at 2.893", "move_off_the_site_ang": 0.02, "bader_charge_e": 0.18, "segregation_on_the_coarser_mesh_eV": -0.112}}, {"height_ang": -3.36, "segregation_energy_eV": {"r2SCAN": -0.108, "PBEsol": -0.134, "RPBE": -0.137}, "r2SCAN": {"without_the_guest": {"stacking": "hexagonal", "neighbours_ang": "3 Re at 2.728, 9 Re at 2.759", "bader_charge_e": 0.03}, "neighbours_ang": "6 Re at 2.834, 3 Re at 2.873, 3 Re at 2.886", "move_off_the_site_ang": 0.02, "bader_charge_e": 0.15, "segregation_on_the_coarser_mesh_eV": -0.076}}, {"height_ang": -5.58, "segregation_energy_eV": {"r2SCAN": 0.182}, "r2SCAN": {"without_the_guest": {"stacking": "hexagonal", "neighbours_ang": "3 Re at 2.728, 3 Re at 2.749, 6 Re at 2.759", "bader_charge_e": 0.0}, "neighbours_ang": "6 Re at 2.838, 3 Re at 2.845, 3 Re at 2.858", "move_off_the_site_ang": 0.03, "bader_charge_e": 0.11, "segregation_on_the_coarser_mesh_eV": 0.212}}, {"height_ang": -10.04, "segregation_energy_eV": {"r2SCAN": 0.048}, "r2SCAN": {"without_the_guest": {"stacking": "hexagonal", "neighbours_ang": "3 Re at 2.735, 3 Re at 2.747, 6 Re at 2.759", "bader_charge_e": 0.0}, "neighbours_ang": "6 Re at 2.835, 3 Re at 2.854, 3 Re at 2.860", "move_off_the_site_ang": 0.01, "bader_charge_e": 0.11, "segregation_on_the_coarser_mesh_eV": 0.066}}, {"height_ang": -12.28, "role": "the reference", "stands_at_eV": 0.0, "r2SCAN": {"without_the_guest": {"stacking": "hexagonal", "neighbours_ang": "3 Re at 2.735, 3 Re at 2.747, 6 Re at 2.759", "bader_charge_e": 0.0}, "neighbours_ang": "6 Re at 2.835, 3 Re at 2.855, 3 Re at 2.861", "move_off_the_site_ang": 0.01, "bader_charge_e": 0.11}}], "change_in_the_fault's_energy_for_each_percent_of_those_sites_mJ_per_m2": {"about": "It's an estimate for dilute guests spread at random, with no segregation. One part sums the energies on the 6 atomic planes of Re nearest the fault, and is uncertain by about 7.0, from the reference alone. The other is from the clean fault's energies in the DFT code under biaxial strains of ±2%, as each per cent changes the lattice by +0.171%, taken as alike along all axes.", "r2SCAN": -3.7, "its_parts": {"from_the_sites": -3.1, "from_the_lattice": -0.5}}, "relaxation_volume_at_the_reference_from_the_cell's_pressure_r2SCAN_ang3": 7.5, "clean_fault_r2SCAN": {"energy_mJ_per_m2": 201, "expansion_along_the_normal_ang": 0.01, "volume_for_each_site_ang3": 14.71}, "perfect_crystal_r2SCAN": {"space_group": "P6_3/mmc (194)", "unstrained_cell_to_which_the_indices_refer": {"a_ang": 2.759, "b_ang": 2.759, "c_ang": 4.461, "alpha": 90.0, "beta": 90.0, "gamma": 120.0}, "bulk_modulus_at_fixed_shape_and_sites_GPa": 387}, "structures_r2SCAN": {"about": "The atoms are those nearest the guest, in Å from it, with z along the fault's normal.", "cell_ang": [[8.276, -4.778, 0.0], [0.0, 9.557, 0.0], [-1.379, -0.796, 26.776]], "at_a_height_of_-1.11_ang": ["Bi 0.000 0.000 0.000", "Re 1.438 -2.497 -0.046", "Re -1.443 2.494 -0.046", "Re 1.440 2.497 -0.050", "Re 2.883 -0.001 -0.050", "Re -1.407 -0.812 -2.387", "Re -1.446 -2.500 -0.046", "Re -2.888 -0.002 -0.046", "Re 0.001 1.626 -2.389", "Re 1.409 -0.812 -2.389", "Re -0.003 -1.679 2.355", "Re -1.455 0.837 2.355", "Re 1.453 0.839 2.360", "Re 2.713 -1.566 2.177", "Re 0.000 3.133 2.177", "Re -2.715 -1.568 2.176", "Re 0.001 -3.160 -2.256", "Re -2.736 1.581 -2.256", "Re 2.740 1.582 -2.262", "Re -0.001 -0.001 -4.538", "Re -1.385 -0.800 4.470", "Re -0.005 1.591 4.475", "Re 1.375 -0.800 4.475", "Re 4.124 2.381 0.009", "Re -0.002 -4.770 0.007", "Re -4.132 2.383 0.007", "Re 1.381 -4.021 2.222", "Re -2.792 3.206 2.222", "Re -1.384 -4.023 2.222", "Re -4.176 0.813 2.222"], "at_the_reference": ["Bi 0.000 0.000 0.000", "Re -1.388 -2.470 -0.017", "Re -2.833 0.033 -0.017", "Re 1.391 -2.470 -0.017", "Re -1.443 2.440 -0.017", "Re 1.447 2.440 -0.016", "Re 2.837 0.033 -0.016", "Re 1.412 0.815 2.343", "Re -0.003 -1.631 2.343", "Re -1.414 0.813 2.343", "Re 1.406 0.812 -2.355", "Re -0.005 -1.626 -2.355", "Re -1.411 0.809 -2.355", "Re 2.751 -1.592 2.202", "Re -0.004 3.178 2.202", "Re -2.758 -1.593 2.206", "Re 2.751 -1.593 -2.224", "Re -0.004 3.179 -2.224", "Re -2.761 -1.594 -2.227", "Re -0.002 -0.001 4.510", "Re -0.001 -0.001 -4.551", "Re -4.106 -2.371 -0.008", "Re 0.001 4.745 -0.008", "Re 4.110 -2.371 -0.008", "Re 1.378 -3.999 2.236", "Re -2.774 3.193 2.236", "Re -1.383 -4.001 2.235", "Re -4.156 0.803 2.235", "Re 2.770 3.192 -2.253", "Re 4.149 0.803 -2.253"]}, "notes_on_the_results": {"doubts": ["The two farthest sites differ by 0.048 eV, or 26% of the largest energy near the fault, so the reference is that uncertain."]}, "run_times": ["r²SCAN relaxation of the perfect crystal, in the DFT code (2 atoms): 23 s on 8 vCPUs (AMD EPYC).", "r²SCAN relaxation of a fault, with single points of it and of the perfect crystal, in the DFT code (12 atoms): 305 s on 16 vCPUs (AMD EPYC).", "a search of a guest's sites and forms on the learned potential PET-MAD (144 atoms): 137 s on 16 vCPUs (AMD EPYC).", "r²SCAN runs of the wide cell without a guest, in the DFT code, 2 runs (144 atoms): 249 to 672 s each on 16 vCPUs (AMD EPYC, Intel Xeon 6975P-C).", "r²SCAN relaxation and single point of a guest at one site, in the DFT code, 5 runs (144 atoms): 2,616 to 8,889 s each on 16 vCPUs (AMD EPYC, Intel Xeon).", "PBEsol search for the perfect crystal's volume, in the DFT code (2 atoms): 11 s on 8 vCPUs (AMD EPYC).", "PBEsol single points on r²SCAN's structures, in the DFT code, 3 runs (144 atoms): 1,031 to 1,474 s each on 16 vCPUs (AMD EPYC 9755, Intel Xeon).", "RPBE search for the perfect crystal's volume, in the DFT code (2 atoms): 14 s on 8 vCPUs (AMD EPYC).", "RPBE single points on r²SCAN's structures, in the DFT code, 3 runs (144 atoms): 1,092 to 2,844 s each on 16 vCPUs (AMD EPYC 9755, Intel Xeon)."]}